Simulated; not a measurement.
{"formula": "Ca7V3N9", "space_group": "P2_1/m", "property": "relaxed structure and formation energy", "method": {"name": "r²SCAN", "program": "dft", "known_error": "On compounds other than oxides and halides in our tests, it missed measured formation enthalpies by 0.06 eV per atom and volumes by 1.6% on average. Its competing phases and elements may have used any of our builds. Put on one zero, their energies agreed within 0.13 meV per atom in nine of ten, but about one magnetic run in fifty ended in another state."}, "notes": ["A learned potential took the relaxation's first steps, and DFT finished it. No distortion of lower symmetry was looked for, except any that an order of spins or orbitals brings, so the crystal may be unstable against one.", "The hull is built from a list of measured and predicted phases of these elements, in the same method. Most of those were relaxed by a learned potential and then loosely by DFT, which in a few left the potential's cell as it was.", "In our tests the cohesive energies of 22 transition metals missed by 0.4 eV per atom on average, and a compound carries its elements' errors in proportion.", "A label such as Ca1 counts that element's sites, in the structure's order.", "The formation energy is relative to fcc Ca, bcc V and N₂ molecules.", "Our list of phases has no other structure of this formula, so none was compared.", "The relaxed crystal is itself among the listed phases, one from the Materials Project."], "caution": "Some of these results are doubtful; see the notes after them.", "structure": {"cell": {"a": 6.035, "b": 9.939, "c": 8.953, "beta": 91.46}, "sites": [["Ca", "2e", 0.0897, 0.25, 0.2059], ["Ca", "4f", 0.0693, 0.5836, 0.1698], ["Ca", "4f", 0.2476, 0.0807, 0.5116], ["Ca", "4f", 0.4221, 0.5678, 0.8378], ["V", "2e", 0.3271, 0.25, 0.9358], ["V", "2e", 0.546, 0.25, 0.72], ["V", "2e", 0.7192, 0.25, 0.4297], ["N", "2e", 0.2237, 0.25, 0.7307], ["N", "2e", 0.4595, 0.25, 0.3367], ["N", "2e", 0.6463, 0.25, 0.9307], ["N", "4f", 0.1249, 0.6076, 0.6529], ["N", "4f", 0.2321, 0.0955, 0.0214], ["N", "4f", 0.3649, 0.6048, 0.3752]], "relaxed_in": "r²SCAN", "before_relaxation": {"source": "a calculated one from the Materials Project", "space_group": "P2_1/m", "cell": {"a": 6.078, "b": 9.998, "c": 9.031, "beta": 91.5}, "sites": [["Ca", "2e", 0.0897, 0.25, 0.2064], ["Ca", "4f", 0.0689, 0.5838, 0.1698], ["Ca", "4f", 0.2477, 0.0805, 0.5124], ["Ca", "4f", 0.4223, 0.5685, 0.8381], ["V", "2e", 0.3266, 0.25, 0.936], ["V", "2e", 0.5475, 0.25, 0.7185], ["V", "2e", 0.7188, 0.25, 0.429], ["N", "2e", 0.2255, 0.25, 0.731], ["N", "2e", 0.4584, 0.25, 0.3355], ["N", "2e", 0.6453, 0.25, 0.929], ["N", "4f", 0.1251, 0.6068, 0.6544], ["N", "4f", 0.2314, 0.0956, 0.022], ["N", "4f", 0.3634, 0.6048, 0.377]]}}, "values": {"formation_energy_eV_per_atom": -1.331, "energy_above_hull_meV_per_atom": 28, "cohesive_energy_eV_per_atom": 5.1, "band_gap_eV": 0.4, "gap_is_direct": false, "least_direct_gap_eV": 0.43, "density_g_per_cm3": 3.46, "volume_Å3_per_atom": 14.13, "magnetic_order": "none", "dimensions_of_bonding": 3, "is_polar": false, "nearest_neighbours_Å": {"V–N": 1.76, "Ca–N": 2.32}, "neighbours": {"Ca1": "5 N (2 at 2.32, 2 at 2.43 and 1 at 2.49 Å) [distorted CaN₅ square pyramid]", "Ca2": "6 N at 2.44 to 2.76 Å [CaN₆ octahedron, uneven bonds, angles 73 to 102°]", "Ca3": "6 N at 2.33 to 2.67 Å [CaN₆ octahedron, uneven bonds, angles 73 to 107°]", "Ca4": "6 N at 2.43 to 2.89 Å [CaN₆ octahedron, uneven bonds, angles 71 to 106°]", "V1": "4 N (2 at 1.82, 1 at 1.92 and 1 at 1.93 Å) and 1 V at 2.37 Å [VN₄ tetrahedron, angles 106 to 115°]", "V2": "4 N (2 at 1.77, 1 at 1.95 and 1 at 1.97 Å) and 2 V at 2.37 and 2.83 Å [VN₄ tetrahedron, uneven bonds, angles 104 to 112°]", "V3": "5 N (1 at 1.76, 2 at 1.86 and 2 at 2.33 Å) and 1 V at 2.83 Å [VN₅ square pyramid]", "N1 and N3": "2 V at 1.92 to 1.97 Å (75° apart) and 4 Ca at 2.56 to 2.79 Å", "N2, N4 and N5": "1 V at 1.76 to 1.86 Å and 5 Ca at 2.32 to 2.76 Å", "N6": "2 V at 1.77 and 2.33 Å and 4 Ca (1 at 2.33, 2 at 2.54 and 1 at 2.89 Å)"}, "shortest_distances_of_other_pairs_Å": {"Ca–V": 2.84, "Ca–Ca": 3.31}, "lowest_mixture_of_other_formulas": [{"formula": "Ca2VN3", "space_group": "C2/c", "share_of_atoms": 0.632, "formation_energy_eV_per_atom": -1.414, "structure_is_from": "the Materials Project"}, {"formula": "Ca3VN3", "space_group": "Cmcm", "share_of_atoms": 0.368, "formation_energy_eV_per_atom": -1.264, "structure_is_from": "the Materials Project"}], "energy_above_that_mixture_meV_per_atom": 28}, "notes_on_the_results": {"notes": ["With a gap as narrow as this crystal's, r²SCAN can put the wrong valley lowest, as it does in Ge.", "Through its 5 to 6 N, each Ca shares edges with 6 to 8 Ca and 2 to 3 V, and corners with 5 to 8 Ca (Ca–N–Ca 98 to 174°) and 1 to 5 V. Through its 4 N, V1 shares edges with 5 Ca and 1 V, and corners with 8 Ca. Through its 4 N, V2 shares edges with 4 Ca and 2 V, and corners with 8 Ca. Through its 5 N, V3 shares edges with 7 Ca and 1 V, and corners with 9 Ca.", "No lower state came from starting with parallel or opposed spins.", "The band gap is indirect, from a point near k = (0.02, 0.04, 0.29) to a point near k = (0.13, 0, 0.15). At their nearest, the two edges' k-points lie 0.15 Å⁻¹ apart. The least direct gap lies at a point near k = (0.09, 0, 0.15). Here k is in the reciprocal axes of the conventional cell.", "In r²SCAN, a gap as narrow as this crystal's is often half the real one, or less."]}, "run_times": {"relaxation_and_ground_state": ["The learned potential PET-OMat, first guess at the structure, which DFT may not use (38 atoms): 13 s on 4 vCPUs (AMD EPYC).", "r²SCAN single point, 6 runs (38 atoms): from 29 s (24 k-points, spin-polarised, light settings) to 78 s (72 k-points) on 4 vCPUs, summing to 4.8 min.", "r²SCAN relaxation (38 atoms, 45 k-points, 6 steps): 59 s on 4 vCPUs (Intel Xeon 6975P-C).", "r²SCAN single point with band energies, 2 runs (38 atoms, 54 k-points): 50 s (bands at 10 k-points) and 2.2 min (bands at 94 k-points) on 4 vCPUs (Intel Xeon 6975P-C).", "r²SCAN single point with band energies (38 atoms, 54 k-points, bands at 26 k-points): 14 s on 16 vCPUs (AMD EPYC).", "Together these used 40 vCPU-minutes."]}}